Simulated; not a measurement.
{"formula": "TbB4", "space_group": "P4/mbm", "property": "the elastic constants, and the bulk, shear and Young's moduli", "method": {"name": "small strains, starting from the crystal as relaxed in revTPSS", "program": "VASP 6.6.1", "run_in": "revTPSS", "as_run": ["VASP strained the relaxed crystal, in revTPSS."], "in_general": "The cell is strained slightly along each independent direction, its atoms are relaxed, and the elastic constants are read from the stresses, in the ground state's own method and magnetic order. The moduli are Hill's means for a dense polycrystal at 0 K. They say how a perfect crystal gives at first, and nothing of when it yields or breaks. Our DFT code, VASP or ABINIT gives the forces and stresses, and our own scripts fit the constants to them. Outside our DFT code they also relax the atoms, and they correct VASP's stress for its cutoff.", "caveats": ["Our PAW files hold the 4f electrons of Tb in the core, as those of a trivalent ion, so its 4f moments and levels are left out unless a method treats that shell by name."]}, "notes": ["VASP strained the relaxed crystal, in revTPSS."], "structure": {"cell": {"a": 7.078, "c": 4.001}, "sites": [["Tb", "4g", 0.1837, 0.6837, 0], ["B", "4e", 0, 0, 0.203], ["B", "4h", 0.4131, 0.9131, 0.5], ["B", "8j", 0.0387, 0.1764, 0.5]], "relaxed_in": "revTPSS", "starting_structure": "a measured one from the Crystallography Open Database"}, "values": {"bulk_modulus_in_GPa": 187, "shear_modulus_in_GPa": 155, "Young's_modulus_in_GPa": 364}, "notes_on_the_results": {"notes": ["Elastic constants in GPa (atoms relaxed under strains of about 2%, x along a and y in the plane of a and b): C₁₁ = 463, C₁₂ = 80.5, C₁₃ = 36.9, C₃₃ = 452, C₄₄ = 124, C₆₆ = 139.", "A polycrystal, by Hill's mean: bulk modulus 187 GPa, shear modulus 155 GPa, Young's modulus 364 GPa, Poisson's ratio 0.18."]}, "run_times": {"this_calculation": ["The learned potential PET-OMat, finite-difference Hessian to precondition DFT's relaxation, 4 runs (20 atoms): 9 to 13 s each on 4 vCPUs, summing to 44 s.", "VASP, revTPSS relaxation in a fixed cell for the elastic constants, 3 runs (20 atoms, 896 k-points, 3 steps): 6.3 to 10 min each on 32 vCPUs, summing to 24 min.", "VASP, revTPSS relaxation in a fixed cell for the elastic constants (20 atoms, 896 k-points, 3 steps): 18 min on 16 vCPUs (AMD EPYC).", "Together these used 18 vCPU-hours."]}}